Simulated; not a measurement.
{"material": "amorphous Si₁₅Ge₅Se₈₀", "family": "infrared chalcogenide glasses", "design": {"base": "Se", "second": "Ge", "second_percent": 5, "third": "Si", "third_percent": 15, "fourth": null, "fourth_percent": 0}, "nominal_atomic_percent": {"Ge": 5.0, "Se": 80.0, "Si": 15.0}, "method": "One cell of this glass, which learned potentials quenched from the melt and DFT then relaxed. One cell's values scatter about the glass's. The melts were cooled under a load, which was chosen to bring six trial glasses near their measured densities. So fast a quench leaves more disorder than a real glass has, and the composition may really crystallise or unmix. VASP then calculated the cells in r²SCAN+rVV10 at one k-point, without spin. A cell counts as relaxed if no force is over 0.15 eV/Å. A learned potential proposes how the ions follow a strain or a field, and directions in which it slides are pinned. That can leave one cell's modulus a fifth too high. The moduli are Voigt's averages, an upper bound. Neighbours are counted within 0.4 Å of the sum of their covalent radii but not across four-membered rings, and their means are over the atoms. The mean bond length averages each kind of bond's median. The formation energy is from the elements' crystals and molecules, whose runs had their own cutoff and k-meshes, with no correction. The electrons' responses are plain r²SCAN's. The spectrum is of independent electrons on a finer mesh, with the empty bands raised by HSE06's shift. Tauc's line is fitted where α is 100,000 to 400,000 per cm. The index is at 1550 nm, from that spectrum alone. The index leaves out the defects' absorption, below the Tauc gap or under 0.25 eV in r²SCAN. A nearly gapless cell's index can be a fifth from the others'.", "check_against_measurements": {"summary": "Against measurements on chalcogenide films and glasses, this method's mean error, and its root-mean-square error in a change, were: density 3% low and 4% (32 cases, and 1 with no value); Young's modulus 14% low and 20% (32 cases); index 7% high and 11% (18 cases); dielectric constant κ 4% high and 24% (8 cases, and 2 with no value); Tauc gap 22% low and 29% (27 cases). Over amorphous materials of all sorts, they were 1% high and 2% for 50 bond lengths, and 1% high and 13% for 53 coordination numbers. Between like materials the Tauc gap did no better than predicting no change. There were too few cases to judge dielectric constant κ. No formation energy or thermal conductivity was compared.", "properties": {"density": {"bar": "met", "least_change_taken_as_resolved": "10%"}, "Young's modulus": {"bar": "missed, with an error in a change of 20%, against a bar of 13% and 44% for predicting no change", "least_change_taken_as_resolved": "22%"}, "refractive index": {"bar": "missed, with an error in a change of 11%, against a bar of 3.5% and 22% for predicting no change", "least_change_taken_as_resolved": "13%"}, "mean bond length": {"bar": "missed, with an error in a change of 2.7% among films, against a bar of 2% and 22% for predicting no change", "least_change_taken_as_resolved": "4%"}, "mean coordination number": {"bar": "missed, with an error in a change of 13% (15% among films), against a bar of 10% and 69% for predicting no change", "least_change_taken_as_resolved": "17%"}}, "failed": {"Tauc gap, between like materials": "an error in a change of 29%, against a bar of 9% and 24% for predicting no change"}}, "atoms_in_the_cell": {"Ge": 5, "Se": 80, "Si": 15}, "density_g_per_cm3": 3.768, "youngs_modulus_gpa": 10.494, "mean_coordination": 2.4, "mean_bond_length_angstrom": 2.326, "formation_energy_ev_per_atom": -0.197, "static_dielectric_constant": 6.253, "refractive_index": 2.273, "tauc_gap_ev": 1.839, "bulk_modulus_gpa": 9.608, "shear_modulus_gpa": 3.981, "electronic_dielectric_constant": 5.218, "hse06_gap_between_levels_at_gamma_ev": 2.164, "failures": [], "structure_from_the_learned_potential": {"cubic_cell_side_angstrom": 14.584, "positions_angstrom": {"Ge": [[6.456, 12.226, 13.486], [9.918, 12.695, 14.528], [13.061, 6.765, 2.821], [11.188, 1.429, 14.45], [4.009, 14.455, 12.358]], "Se": [[3.434, 5.922, 9.493], [2.934, 11.544, 9.209], [0.955, 10.224, 2.994], [3.65, 0.248, 4.649], [12.057, 11.285, 6.281], [1.084, 12.108, 5.804], [1.017, 2.43, 2.697], [4.638, 9.639, 2.502], [8.765, 6.912, 10.655], [12.707, 5.52, 7.466], [3.87, 7.762, 1.266], [7.094, 2.058, 2.651], [7.312, 14.399, 5.887], [11.072, 7.162, 1.607], [9.042, 1.985, 13.61], [12.881, 2.855, 13.531], [5.354, 9.102, 10.739], [14.086, 12.791, 9.13], [4.73, 11.642, 5.719], [0.193, 6.986, 1.211], [9.263, 4.624, 3.717], [0.074, 9.425, 8.258], [1.176, 6.289, 9.608], [1.758, 1.861, 0.548], [10.307, 14.365, 8.985], [3.536, 4.625, 13.683], [8.878, 9.545, 13.209], [10.434, 3.321, 10.291], [0.982, 3.681, 6.503], [13.14, 1.657, 8.116], [2.217, 0.287, 10.85], [14.448, 14.111, 5.546], [11.85, 10.155, 10.922], [1.351, 3.792, 13.869], [11.427, 1.793, 2.188], [10.17, 7.845, 5.256], [13.0, 4.647, 3.87], [6.602, 8.662, 6.39], [5.543, 5.339, 3.575], [9.274, 6.36, 8.439], [3.772, 9.345, 9.006], [3.255, 13.607, 14.462], [8.416, 11.194, 4.791], [7.416, 11.646, 8.472], [4.451, 7.493, 12.165], [0.895, 10.58, 11.982], [10.439, 10.372, 0.175], [0.276, 14.392, 12.12], [8.484, 13.196, 12.747], [13.376, 1.584, 11.627], [13.187, 10.415, 12.789], [5.15, 12.537, 11.548], [2.21, 4.435, 2.99], [10.808, 14.545, 5.095], [4.023, 5.201, 7.238], [0.255, 4.184, 10.262], [9.403, 4.286, 14.179], [10.878, 6.658, 11.702], [4.93, 2.182, 1.656], [7.366, 5.11, 0.395], [8.955, 13.534, 1.949], [4.289, 2.41, 5.423], [3.086, 8.558, 13.802], [6.238, 5.624, 7.75], [13.449, 8.293, 4.639], [7.715, 8.036, 2.754], [4.817, 14.482, 8.277], [6.832, 9.974, 14.229], [4.426, 3.561, 11.799], [2.912, 11.18, 2.156], [14.503, 9.303, 1.067], [9.771, 2.934, 6.858], [11.89, 13.817, 13.879], [0.835, 7.152, 5.244], [5.425, 13.42, 0.719], [5.602, 1.657, 12.5], [12.529, 12.642, 2.673], [6.812, 3.672, 9.046], [8.144, 0.461, 9.677], [12.217, 7.928, 10.305]], "Si": [[6.795, 10.935, 6.387], [10.917, 14.269, 2.835], [7.013, 13.877, 8.099], [7.34, 4.312, 2.557], [8.212, 8.934, 4.801], [9.018, 4.09, 8.673], [10.932, 1.944, 8.551], [14.175, 5.302, 5.723], [14.079, 11.412, 7.306], [0.781, 11.02, 9.773], [13.998, 3.789, 8.181], [5.092, 13.862, 6.073], [4.233, 3.477, 3.399], [9.576, 6.841, 3.292], [12.517, 13.06, 4.918]]}}, "structure_relaxed_by_dft": {"cubic_cell_side_angstrom": 14.628, "positions_angstrom": {"Ge": [[6.562, 12.262, 13.445], [10.008, 12.696, 14.555], [13.131, 6.845, 2.815], [11.277, 1.368, 14.531], [4.129, 14.564, 12.373]], "Se": [[3.419, 5.939, 9.404], [2.923, 11.611, 9.3], [1.068, 10.319, 2.922], [3.61, 0.266, 4.659], [12.022, 11.267, 6.439], [0.987, 12.125, 5.882], [0.982, 2.689, 2.667], [4.712, 9.534, 2.533], [8.768, 6.755, 10.819], [12.688, 5.59, 7.515], [3.957, 7.669, 1.226], [7.126, 2.059, 2.698], [7.264, 14.414, 5.862], [11.131, 7.184, 1.591], [9.115, 1.926, 13.692], [12.941, 2.846, 13.638], [5.39, 9.153, 10.749], [14.111, 12.855, 9.234], [4.655, 11.67, 5.725], [0.235, 7.053, 1.193], [9.344, 4.63, 3.726], [0.05, 9.471, 8.407], [1.185, 6.359, 9.67], [1.88, 1.899, 0.654], [10.344, 14.412, 9.02], [3.609, 4.584, 13.555], [8.969, 9.533, 13.338], [10.293, 3.294, 10.338], [0.956, 3.806, 6.566], [13.163, 1.731, 8.24], [2.274, 0.363, 10.924], [14.343, 14.094, 5.585], [11.834, 10.201, 11.02], [1.474, 3.656, 13.747], [11.542, 1.686, 2.241], [10.146, 7.91, 5.243], [13.03, 4.745, 3.916], [6.534, 8.663, 6.3], [5.636, 5.36, 3.655], [9.225, 6.374, 8.546], [3.819, 9.443, 9.028], [3.41, 13.7, 14.476], [8.296, 11.221, 4.683], [7.433, 11.633, 8.402], [4.464, 7.518, 12.149], [0.864, 10.64, 12.093], [10.44, 10.381, 0.341], [0.396, 14.454, 12.255], [8.637, 13.137, 12.704], [13.496, 1.559, 11.747], [13.173, 10.502, 12.865], [5.254, 12.626, 11.517], [2.308, 4.608, 2.993], [10.72, 14.506, 5.131], [4.022, 5.352, 7.101], [0.227, 4.264, 10.319], [9.453, 4.231, 14.228], [10.936, 6.604, 11.779], [4.948, 2.224, 1.719], [7.411, 5.06, 0.419], [8.948, 13.619, 1.854], [4.197, 2.43, 5.478], [3.117, 8.493, 13.853], [6.2, 5.738, 7.774], [13.453, 8.412, 4.611], [7.766, 8.025, 2.671], [4.82, 14.477, 8.3], [6.859, 10.003, 14.214], [4.553, 3.551, 11.683], [3.084, 11.122, 2.043], [14.589, 9.375, 1.06], [9.825, 2.956, 6.866], [11.994, 13.818, 13.9], [0.775, 7.288, 5.314], [5.618, 13.553, 0.621], [5.752, 1.701, 12.49], [12.404, 12.498, 2.767], [6.734, 3.635, 8.882], [8.147, 0.409, 9.662], [12.2, 7.958, 10.387]], "Si": [[6.728, 10.94, 6.334], [10.891, 14.234, 2.867], [7.02, 13.87, 8.078], [7.404, 4.306, 2.6], [8.174, 8.954, 4.726], [8.957, 4.083, 8.662], [10.928, 1.972, 8.599], [14.18, 5.419, 5.783], [14.068, 11.444, 7.43], [0.781, 11.09, 9.889], [14.007, 3.879, 8.241], [5.039, 13.896, 6.077], [4.264, 3.535, 3.464], [9.629, 6.855, 3.278], [12.422, 13.002, 5.004]]}}, "run_times": ["melt and quench on a learned NEP in LAMMPS, and an anneal on PET-MAD-S 1.6, 6 runs (100 atoms): 712 to 1,035 s each on 4 vCPUs (AMD EPYC, Intel Xeon).", "r²SCAN+rVV10 relaxation in VASP, 6 runs (100 atoms): 445 to 2,605 s each on 16 vCPUs (AMD EPYC).", "r²SCAN response to a field in VASP, 4 runs (100 atoms): 1,005 to 1,466 s each on 16 vCPUs (AMD EPYC, Intel Xeon).", "r²SCAN+rVV10 force constants in VASP, 4 runs (100 atoms): 474 to 816 s each on 16 vCPUs (AMD EPYC, Intel Xeon).", "r²SCAN+rVV10 elastic constants in VASP, 6 runs (100 atoms): 719 to 2,366 s each on 16 vCPUs (AMD EPYC, Intel Xeon).", "HSE06 levels in VASP, 4 runs (100 atoms): 200 to 494 s each on 16 vCPUs (AMD EPYC, Intel Xeon).", "r²SCAN optical spectrum in VASP, 4 runs (100 atoms): 425 to 493 s each on 16 vCPUs (AMD EPYC, Intel Xeon)."]}